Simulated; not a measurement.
{"formula": "YBiSe3", "space_group": "P2_1/m", "property": "point defect", "of": {"defect": "Bi on Se's site", "site": ["Se", "2e", 0.748, 0.25, -0.0154]}, "method": {"name": "DD-RSH-CAM supercell at one k-point, with the atoms held where r²SCAN+rVV10 left them after a search in PBEsol, and corrected for its size", "program": "VASP 6.6.1, with our DFT code for the band gap and the permittivities, and pydefect 0.10.1 for the correction"}, "notes": ["Charges from +3 to −1 were calculated, in a supercell of 50 atoms whose images lie 10.9 Å apart. There, at one mean-value k-point, away from Γ, VASP relaxed 19 defect structures with PBEsol, and then, with r²SCAN+rVV10, the best at each charge that the defect held. A relaxation stops, often at its first step in the second functional, once it is predicted to gain under 4 meV more in the first or 8 meV in the second, and that gain is counted. One that runs out of steps may have up to 50 meV left. The size correction (after Kumagai and Oba) uses a static permittivity of 12 to 38 by axis. Of three sites it is on the one that is lowest at a charge of −1, by 1.31 and 1.71 eV in PBEsol. Its other charges were started only there, and on another site its levels may differ.", "Only the nearest neighbours are listed, so longer bonds may be left out.", "The remaining notes are on the crystal's structure and ground state.", "Without spin–orbit coupling, the gap in r²SCAN+rVV10 of a compound of Pb, Bi or Po can be far wider than the real one, as it is in PbTe and Bi₂Te₃.", "With spin–orbit coupling a gap in r²SCAN+rVV10 is usually too narrow, so it needn't be nearer the real one than the gap without."], "structure": {"cell": {"a": 7.117, "b": 4.118, "c": 10.389, "beta": 100.81}, "sites": [["Y", "2e", 0.235, 0.25, 0.4784], ["Bi", "2e", 0.3505, 0.25, 0.8555], ["Se", "2e", 0.5559, 0.25, 0.3531], ["Se", "2e", 0.748, 0.25, -0.0154], ["Se", "2e", 0.9761, 0.25, 0.6638]], "relaxed_in": "r²SCAN+rVV10", "starting_structure": "a calculated one from the Alexandria database"}, "values": {"host_band_gap_eV": 2.05, "stable_charges": [3, 0, -1], "transition_levels": [{"charges": "+3/0", "above_valence_band_eV": 0.67, "below_conduction_band_eV": 1.38}, {"charges": "0/-1", "above_valence_band_eV": 0.85, "below_conduction_band_eV": 1.2}]}, "ground_state": {"method": "r²SCAN+rVV10", "program": "our DFT code", "energy_above_hull_meV_per_atom": 36, "magnetic_order": "none"}, "notes_on_the_results": {"notes": ["VASP then ran DD-RSH-CAM on five of the defect's structures and on the perfect cell, with the atoms held. Those are the states that were stable in r²SCAN or might become so, and the hybrid hasn't tested any other charge. The valence-band top is the perfect cell's highest level, moved by r²SCAN's step from its k-point to the true top, and the gap of 2.1 eV is DD-RSH-CAM's by our DFT code. These values leave out spin–orbit coupling, which narrows the ground state's gap by 0.78 eV. DD-RSH-CAM's share of exact exchange falls from 100% at short range to 12% at long range, which is the inverse of the crystal's electronic permittivity, and is half way between at 0.4 Å.", "As the Fermi level rises through the gap, the defect's charge goes from +3 to 0, then −1. (+3/0) lies 0.67 eV above the valence-band top and 1.38 eV below the conduction-band bottom. It takes more than one electron at once (negative U), and there the charge +2 lies 0.33 eV higher and +1 lies 0.11 eV higher. (0/−1) lies 0.85 eV above the valence-band top and 1.20 eV below the conduction-band bottom.", "Counting from the valence-band top, the study from r²SCAN+rVV10's energies, in HSE06's gap of 1.9 eV, has (+3/0) at 0.49 eV; (0/−1) at 0.77 eV. That puts (+3/0) 1.43 eV and (0/−1) 1.15 eV below HSE06's conduction-band bottom.", "At a charge of −1, it has 3 Bi at 3.02 to 3.06 Å and 1 Se at 3.56 Å, where Se had 3 Bi at 2.82 to 2.89 Å, and lies 0.5 Å off the site. At a charge of 0, with one unpaired electron and 57% of the atoms' spin on one Bi, it has 3 Bi at 3.10 to 3.24 Å and 3 Se at 3.44 to 3.72 Å, where Se had 3 Bi at 2.82 to 2.89 Å, and lies 0.6 Å off the site. At a charge of +3, it has 3 Se at 2.75 to 2.78 Å, where Se had 3 Bi at 2.82 to 2.89 Å (of which 3 Bi are now 4.00 to 4.34 Å away), and lies 1.7 Å off the site."], "on_the_method": {"known_error": "This sort of defect wasn't checked systematically, but donors' levels deeper than 0.1 eV were 0.4 eV from measured ones on average, and anion vacancies' 0.2 eV."}}, "run_times": {"this_property": ["Our DFT code, r²SCAN DFPT permittivity and Born charges with their ground state (10 atoms, 48 k-points, further k-points of its own for the field's response): 46 s on 16 vCPUs (AMD EPYC).", "Our DFT code, RPA@r²SCAN dielectric matrix at one q-point with its ground state (10 atoms, 2 k-points, 1,248 empty bands, 150 eV screening cutoff): 42 s on 16 vCPUs (Intel Xeon).", "Our DFT code, DD-RSH-CAM single point (10 atoms, 36 k-points): 1.7 min on 16 vCPUs (Intel Xeon).", "Our DFT code, DD-RSH-CAM's screened stand-in single point with band energies (10 atoms, 36 k-points, bands at 5 k-points): 1.9 min on 16 vCPUs (AMD EPYC).", "Our DFT code, r²SCAN single point, 2 runs (10 atoms): 10 s (36 k-points) and 18 s (144 k-points) on 4 vCPUs (AMD EPYC).", "Our DFT code, r²SCAN single point with band energies (10 atoms, 36 k-points, bands at 89 k-points): 8 s on 16 vCPUs (AMD EPYC).", "Our DFT code, r²SCAN single point with band energies, 2 runs (10 atoms, 36 k-points): 14 s (bands at 19 k-points) and 16 s (bands at 41 k-points) on 4 vCPUs (AMD EPYC).", "Our DFT code, HSE06 single point with band energies (10 atoms, 36 k-points, bands at 5 k-points): 2.4 min on 16 vCPUs (AMD EPYC).", "Our DFT code, r²SCAN single point with band energies (10 atoms, 72 k-points, bands at 4 k-points): 16 s on 4 vCPUs (AMD EPYC).", "Our DFT code, r²SCAN DFPT Γ-point phonons, permittivity and Born charges with their ground state (10 atoms, 48 k-points, further k-points of its own for the field's response): 1.7 min on 16 vCPUs (AMD EPYC).", "pydefect, finite-size charge corrections, 25 runs: 2 to 4 s each on 4 vCPUs (AMD EPYC), summing to 70 s.", "Its runs, timed or not, include those on the perfect crystal, and the semilocal search for the defect's structures."]}}